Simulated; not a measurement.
{"formula": "Ti2NbSi2", "space_group": "P4/mbm", "property": "optical response and colour of a metal", "method": {"name": "r²SCAN", "program": "dft", "known_error": "In our tests on 21 metals, its reflectance near 633 nm missed the measured one by 4 percentage points in the median, but by 19 to 28 in copper, TiN and AuAl₂, and in an earlier test by 38 in VN."}, "notes": ["The spectrum is that of independent particles, without local fields or spin–orbit coupling. The free electrons' damping isn't calculated, but taken as 0.1 eV. The transitions between bands are smeared by 0.1 eV, and their lifetimes, which would smooth peaks and dips, are left out.", "A reflectance is a flat surface's at normal incidence, and the colour is that of its mirror reflection in daylight. They and ε are means over polarisations. The film is free-standing and has that mean ε, and the sunlight is AM1.5G. The sphere is far smaller than the wavelength, and a value for a range is a mean over photon energy.", "The lowest plasmon is taken as the first energy at which ε₁ rises through zero with an ε₂ under 2, or under 5 if that zero is sharp. The strongest peak of energy loss can lie far higher. Over 8 eV ε₁ often grazes zero, so the plasmon can be many eV wide, and another zero could have counted. Its energy hasn't been tested against measurement."], "structure": {"cell": {"a": 6.7, "c": 3.419}, "sites": [["Ti", "4g", 0.1731, 0.6731, 0], ["Nb", "2b", 0, 0, 0.5], ["Si", "4h", 0.3744, 0.8744, 0.5]], "relaxed_in": "r²SCAN", "starting_structure": "a calculated one from the Alexandria database"}, "values": {"unscreened_plasma_energy_of_free_electrons_eV": 3.5, "least_unscreened_plasma_energy_over_polarisations_eV": 3.29, "polarisation_of_plasmon_and_onset": "along c", "lowest_plasmon_eV": 19.16, "interband_onset_eV": null, "reflectance_percent": {"450 nm": 48, "550 nm": 50, "633 nm": 50, "650 nm": 50}, "permittivity_at_633_nm": {"ε1": 3.8, "ε2": 19}, "interband_ε2": {"0.5 eV": 58, "0.75 eV": 37, "1 eV": 36, "1.25 eV": 30, "1.5 eV": 24, "2 eV": 19, "3 eV": 17, "5 eV": 8.9}, "colour_CIELAB": {"L*": 76, "a*": 0, "b*": 1, "C*": 1}, "sunlight_absorbed_by_an_opaque_piece_percent": 45, "daylight_through_a_10_nm_film_percent": 24, "width_of_hyperbolic_range_eV": 0.0, "absorption_of_a_small_sphere_in_water_um2_per_um3": {"400 to 700 nm": 13, "700 to 1350 nm": 5.2}, "mean_interband_ε2_from_800_to_2500_nm": 35}, "ground_state": {"method": "r²SCAN", "program": "dft", "energy_above_hull_meV_per_atom": 21, "magnetic_order": "none"}, "notes_on_the_results": {"notes": ["The free electrons' plasma energy is 3.50 eV (3.3 across c and 3.9 along c). The plasmon is given for light polarised along c, where the crystal conducts best. That polarisation's ε₁ first rises through zero at 0.84 eV, but with an ε₂ of 28 that is too damped to count as a plasmon. The lowest zero that is sharp, or has little loss, is the plasmon at 19.16 eV.", "Up to 8 eV, the mean ε₂ of the transitions between bands has a local peak of 13 at 5.7 eV. For light polarised along c, the ε₂ of the transitions between bands is already over 1 at 0.3 eV, the lowest energy that is looked at, so no onset is given. A clear window, in which it stays under 1 just above the plasmon, is looked for only where the plasmon lies under 5 eV.", "The absorption of a small sphere of it in water has no strong, clear peak between 0.5 and 5 eV, but rises to 48 μm² per μm³ by 5 eV. The sphere's plasmon needs ε₁ near −3.5 and a small ε₂.", "From 3.01 eV to 3.79 eV, ε₁ is negative for one polarisation and positive for another, and that is the widest of several such stretches. But to count as hyperbolic it has to be larger in size than ε₂ in both, and no such range is 0.05 eV wide. Within that stretch it comes nearest at 3.32 eV, where ε is −1.7 + 14i across c and 1.9 + 14i along c."]}, "run_times": {"this_property": ["r²SCAN single point with independent-particle optics (10 atoms, 400 k-points, 200-point k-mesh for the optics, 123 bands, k·p interpolation between the k-points): 58 s on 4 vCPUs (AMD EPYC)."]}}